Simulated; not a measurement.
{"formula": "MnNi5Rh4", "space_group": "C2/m", "property": "plasma frequency and Fermi velocity", "method": {"name": "r²SCAN", "program": "The DFT code and BoltzTraP2 26.3.1", "known_error": "In our tests on 28 metals, its plasma frequencies missed the measured ones by 13% in the median and were mostly too high, most of all in the magnets Fe and FeSn, at 1.7 and 2.6 times the measured."}, "notes": ["BoltzTraP2 interpolated the bands from 10352 irreducible k-points. The sums over the Fermi surface are at 300 K, without spin–orbit coupling. The plasma frequency is Drude's, unscreened. All electrons are taken to have one mean free path λ, which isn't calculated. Correlations that make electrons heavier are left out.", "These are the figures of the magnetic order that is given, and can change much with that order.", "The remaining notes are on the crystal's structure and ground state.", "r²SCAN can give a metal moments that are too large, or that the real one lacks, and can choose the wrong order."], "caution": "The crystal's structure or ground state is in some doubt; see the notes after the results.", "values": {"plasma_frequency_eV": 4.15, "rms_fermi_velocity_1e5_m_per_s": 2.72, "resistivity_times_mean_free_path_1e-16_ohm_m2": 9.66, "lowest_plasma_frequency_eV": 3.67, "highest_plasma_frequency_eV": 4.6, "resistivity_times_mean_free_path_along_best_axis_1e-16_ohm_m2": 8.68, "resistivity_times_mean_free_path_along_worst_axis_1e-16_ohm_m2": 12.1, "spin_polarisation_of_current_percent": 27}, "structure": {"cell": {"a": 13.252, "b": 3.668, "c": 5.192, "beta": 101.78}, "sites": [["Mn", "2a", 0, 0, 0], ["Ni", "2c", 0, 0, 0.5], ["Ni", "4i", 0.1992, 0, 0.5998], ["Ni", "4i", 0.4002, 0, 0.2047], ["Rh", "4i", 0.2015, 0, 0.1037], ["Rh", "4i", 0.4005, 0, 0.6863]], "relaxed_in": "r²SCAN", "starting_structure": "a calculated one from the Alexandria database"}, "ground_state": {"method": "r²SCAN", "program": "dft", "energy_above_hull_meV_per_atom": 58, "magnetic_order": "ferromagnetic"}, "notes_on_the_results": {"notes": ["The plasma frequency is 4.60 eV at 3° from c, 4.13 along b and 3.67 at 3° from the normal to the bc plane, with a root mean square of 4.15.", "The resistivity times λ is 8.68 × 10⁻¹⁶ Ω m² at 2° from c, 8.87 along b and 12.1 at 2° from the normal to the bc plane, with a harmonic mean of 9.66.", "The mean plasma frequency is 3.30 eV for the majority spin and 2.51 eV for the minority spin, which add in squares. In these sums the two spins have 0.42 and 0.67 states per eV and atom, with root-mean-square velocities of 3.49 and 2.10 × 10⁵ m/s. With one relaxation time, the current's spin polarisation is 27%, in favour of the majority spin.", "The remaining notes are on the crystal's structure and ground state.", "The ground state leaves out spin–orbit coupling, which is strong on Rh, and can change or remove the moments, and with them the order and any gap."]}, "run_times": {"this_property": ["r²SCAN single point with band energies, 48 runs (10 atoms, 756 k-points, spin-polarised): from 23 s (bands at 373 k-points) to 1.8 min (bands at 320 k-points) on 16 vCPUs, summing to 36 min.", "BoltzTraP2, band interpolation and Boltzmann transport, 3 runs (10 atoms, 22 bands): from 11 s (181 irreducible k-points) to 20 s (1,318 irreducible k-points) on 4 vCPUs (AMD EPYC), summing to 46 s.", "BoltzTraP2, band interpolation and Boltzmann transport, 2 runs (10 atoms, 23 bands): 52 s (3,737 irreducible k-points) and 5.5 min (10,352 irreducible k-points) on 32 vCPUs.", "Together these used 13 vCPU-hours."]}}